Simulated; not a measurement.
{"formula": "CoRh2Se2", "space_group": "Ibam", "property": "Bader charges", "method": {"name": "r²SCAN, with Bader's analysis of the density", "program": "our DFT code", "known_error": "In our tests on over 100 crystals, our DFT code's and VASP's mean charges of an element differed by 0.01 e in the median, and by about 0.3 e at most, in perchlorates, where our DFT code's match a calculation with all the electrons."}, "notes": ["A Bader charge is not an oxidation state: in a salt it's usually smaller, and in an alloy it also counts how the atoms share the space.", "Our own script averages the atoms' charges, and gives any maximum of the density on a bond between two like atoms of a non-metal or metalloid to those atoms.", "Electrons between the atoms, as in an electride, count as an atom's unless the density has a maximum there.", "The remaining notes are on the crystal's structure and ground state.", "r²SCAN can give a metal moments that are too large, or that the real one lacks, and can choose the wrong order.", "r²SCAN puts the magnetic metals Cr, Fe and Co too low in energy beside many of their compounds, so this crystal's energy above the hull may be too high."], "values": {"mean_charges_e": {"Co": 0.33, "Rh": 0.09, "Se": -0.25}, "mean_basin_volumes_Å3": {"Co": 10.3, "Rh": 15.4, "Se": 17.0}}, "structure": {"cell": {"a": 5.878, "b": 10.387, "c": 4.912}, "sites": [["Co", "4a", 0, 0, 0.25], ["Rh", "8j", 0.1251, 0.3874, 0], ["Se", "8j", 0.2228, 0.1479, 0]], "relaxed_in": "r²SCAN", "starting_structure": "a calculated one from the Alexandria database"}, "ground_state": {"method": "r²SCAN", "program": "our DFT code", "energy_above_hull_meV_per_atom": 153, "magnetic_order": "antiferromagnetic"}, "run_times": {"this_property": ["Our DFT code, r²SCAN single point with Bader charges (20 atoms, 300 k-points, spin-polarised): 2.7 min on 16 vCPUs (Intel Xeon)."]}}